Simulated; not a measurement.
{"property": "how strain changes a hop's barrier", "host": "WC-type TaN", "formula": "TaN", "defect": "Zn on a site of Ta paired with a vacancy of Ta", "symbol": "Zn_Ta–v_Ta", "method": "Plane-wave PAW DFT, in a supercell of 96 sites with 5×5×4 k-points, Methfessel–Paxton smearing of 0.2 eV and the defect's own symmetry, at 0 K and without vibrations, dispersion or spin–orbit coupling. The starts are the lowest form and the highest saddle of the lowest path for long-range travel that a search with elastic bands had found in r²SCAN, without strain and with an older build. That path keeps the vacancy within 4.2 Å of the guest. PBEsol relaxed the atoms to 0.005 eV/Å without strain, and to 0.01 at each strain of the series. The saddle, to twice those forces, came from a minimum-mode search on 2×2×2 k-points that tested its curvature and order once but not its ends, and was mostly followed by relaxations across that mode and our own Newton steps along it. r²SCAN and RPBE each moved the atoms again, without strain. Each method has its own lattice and elastic constants, and its cutoff's middle is 510 eV in PBEsol, 570 eV in r²SCAN and 510 eV in RPBE. Each relaxed cell was searched for lower electronic states of that symmetry. A strained one starts from the unstrained structure and magnetic order, so another form may come lower under strain. Dipoles come from the stress less the perfect supercell's, averaged over the defect's own symmetry.", "known_error": "This kind missed its check against measurements. The main methods missed five measured migration volumes, all small and four of them in metals, by 93% of their mean size on average, and one in its sign. PBEsol came within 15% on average of ten activation volumes of diffusion in Cu, Ag, Au and Al, but those are mostly the vacancy's formation. Five interstitials' anisotropies at rest in bcc metals came within 4% on average, though four were measured only as one range. No compound or saddle's anisotropy was checked. The k-mesh suits the barrier and the migration volume, in which its error mostly cancels, but is coarse for each state's own relaxation volume and dipole. ", "definitions": "Strain and stress are positive in tension. The conventional cell's a lies along x and its b in the plane of x and y, and tensors are listed as xx, yy, zz, yz, xz and xy. The elastic dipole is minus the formation energy's slope in the strain, with the atoms' chemical potentials fixed. The relaxation volume is that energy's slope in the pressure, where 1 Å³ is 6.24 meV/GPa. It's the crystal's change of volume at a fixed number of sites. An atom's listed neighbours are only its nearest, and may leave out bonds that are over about a tenth longer. So these volumes and the series leave out the new site that a vacancy's atom may take elsewhere, which its formation volume and enthalpy would include. The barrier is the saddle's energy over the lowest form's, which needn't lie beside it, and leaves out the defect's formation. The migration dipole is the saddle's less the mean over the lowest form's orientations, and a positive migration volume means that pressure raises the barrier. Under biaxial strain the crystal is a film on the named plane with a free face, and under uniaxial stress a bar along the named direction with free sides, both by linear elasticity. Slopes are for the printed orientation under each equivalent plane or direction. The series takes at each sign the one that lowers the energy most, as if the defect could turn, and does so for the form and the saddle separately, so it gives the easiest copy of this hop, which needn't be enough for long-range travel. The barrier's slopes hold only while a strain splits the lowest form's orientations by less than kT.", "notes": ["In this host the slopes under biaxial strain or uniaxial stress may depend on the k-mesh. In three of eight repeats on a finer k-mesh in non-cubic metals, a single defect's slope under biaxial strain or uniaxial stress moved by 12 to 17%, while its volume held.", "The series changes the barrier by more than the margin at which the search met another saddle on this path. No such rival was strained, so at the larger strains this needn't be the barrier to travel.", "Without strain, one such path runs only within one plane, or any equivalent one, and the search found none as low that spreads further.", "In PBEsol the program doubted the state or energy of the saddle (unfinished_magnetic_search)."], "host_crystal": {"space_group": "P-6m2", "a_b_c_Å": {"PBEsol": [2.924, 2.924, 2.871], "r²SCAN": [2.936, 2.936, 2.885], "RPBE": [2.964, 2.964, 2.913]}, "volume_per_atom_Å3": {"PBEsol": 10.63, "r²SCAN": 10.77, "RPBE": 11.08}, "bulk_modulus_GPa": {"PBEsol": 359, "r²SCAN": 356, "RPBE": 319}, "elastic_constants_in_PBEsol_GPa": {"C11": 666, "C12": 216, "C13": 156, "C33": 852, "C44": 254, "C66": 225}}, "lowest_form": {"structure_in_PBEsol": {"point_group_within_0.04_Å": "m", "in_words": "One Zn has 6 N at 2.24 to 2.35 Å, and lies on a site of Ta, which in the perfect crystal has 6 neighbours at a mean 2.22 Å. A site of Ta, which in the perfect crystal has 6 neighbours at a mean 2.22 Å, is empty, with 6 N at 2.31 to 2.33 Å from its middle.", "nearest_atoms_Å": ["Zn -1.46 -0.04 0.00", "N -0.03 -0.88 -1.50", "N -0.03 -0.88 1.50", "N -3.00 -0.86 -1.49", "N -3.00 -0.86 1.49", "N 1.45 1.83 -1.47", "N 1.45 1.83 1.47", "N 3.02 -0.87 -1.47", "N 3.02 -0.87 1.47", "N -1.44 1.80 -1.46", "N -1.44 1.80 1.46"]}, "change_in_the_cell's_moment_μB": {"PBEsol": 0.0, "r²SCAN": 0.8, "RPBE": 0.0}, "guest's_moment_μB": {"PBEsol": 0.0, "r²SCAN": 0.1, "RPBE": 0.0}, "Bader_charges_and_volumes_in_PBEsol": "Zn +0.84 e and 10.1 Å³; the perfect host's N -1.57 e and 9.6 Å³; the perfect host's Ta +1.57 e and 11.6 Å³", "elastic_dipole_eV": {"PBEsol": [-1.1, -3.1, -27.7, 0.0, 0.0, 0.4], "r²SCAN": [-0.8, -2.2, -29.1, 0.0, 0.0, 0.0], "RPBE": [0.7, -0.7, -24.9, 0.0, 0.0, 0.5]}, "relaxation_volume_Å3": {"PBEsol": -4.3, "r²SCAN": -4.3, "RPBE": -3.7}}, "saddle": {"structure_in_PBEsol": {"point_group_within_0.04_Å": "mm2", "in_words": "One Zn has 6 N at 2.27 to 2.31 Å, and lies on a site of Ta, which in the perfect crystal has 6 neighbours at a mean 2.22 Å. One Ta lies between the sites, with 2 N at 1.95 Å. A site of Ta, which in the perfect crystal has 6 neighbours at a mean 2.22 Å, is empty, with 6 N at 2.23 to 2.33 Å from its middle. A second has the same distances.", "nearest_atoms_Å": ["Zn -1.76 1.02 0.00", "Ta 0.73 -0.42 0.00", "N -0.28 0.16 -1.55", "N -0.28 0.16 1.55", "N 1.32 -2.36 -1.41", "N 1.32 -2.36 1.41", "N 2.71 0.04 -1.41", "N 2.71 0.04 1.41", "N -1.64 2.73 -1.48", "N -3.19 0.05 -1.48", "N -1.64 2.73 1.48", "N -3.19 0.05 1.48", "N -1.78 -2.44 -1.48", "N -1.78 -2.44 1.48", "N 1.23 2.76 -1.48", "N 1.23 2.76 1.48"]}, "change_in_the_cell's_moment_μB": {"PBEsol": 0.0, "r²SCAN": 1.9, "RPBE": 1.7}, "guest's_moment_μB": {"PBEsol": 0.0, "r²SCAN": 0.0, "RPBE": 0.0}, "Bader_charges_and_volumes_in_PBEsol": "Zn +0.83 e and 10.2 Å³; Ta +1.97 e and 12.8 Å³", "elastic_dipole_eV": {"PBEsol": [9.5, 3.9, -26.3, 0.0, 0.0, -4.8], "r²SCAN": [10.4, 5.0, -28.3, 0.0, 0.0, -4.6], "RPBE": [11.4, 6.7, -24.0, 0.0, 0.0, -4.1]}, "relaxation_volume_Å3": {"PBEsol": -1.3, "r²SCAN": -1.3, "RPBE": -0.4}}, "hop": {"largest_moves_between_its_ends": "Ta by (1.4, 2.4, 0.0) Å", "barrier_eV": {"PBEsol": 3.05, "r²SCAN": 2.89, "RPBE": 2.83}, "migration_dipole_eV": {"PBEsol": [11.6, 6.1, 1.4, 0.0, 0.0, -4.8], "r²SCAN": [11.9, 6.6, 0.8, 0.0, 0.0, -4.6], "RPBE": [11.4, 6.7, 0.8, 0.0, 0.0, -4.1]}, "migration_volume_Å3": {"PBEsol": 3.0, "r²SCAN": 3.0, "RPBE": 3.3}, "slopes_of_the_barrier": {"meV_per_%_of_biaxial_strain": {"(0 0 1)": {"PBEsol": -172, "r²SCAN": -182, "RPBE": -178}}, "meV_per_%_of_strain_under_uniaxial_stress": {"[1 0 0], [0 1 0]": {"PBEsol": -97, "r²SCAN": -99, "RPBE": -93}, "[1 1 0]": {"PBEsol": 12, "r²SCAN": 5, "RPBE": -2}}}, "classical_rates_with_an_assumed_prefactor_of_1e13_per_s": {"at_400_°C": {"log10_of_hops_per_s": {"PBEsol": -9.8, "r²SCAN": -8.7, "RPBE": -8.2}, "factor_at_1_GPa_of_pressure": {"PBEsol": 0.73, "r²SCAN": 0.72, "RPBE": 0.7}, "range_of_the_methods_in_decades": 1.6}}}, "agreement_of_the_methods": "Each of the defect's volumes and slopes has 3 methods. Of the 6 that aren't close to zero, they differ on the sign of 1 (the uniaxial slope for the barrier on [1 1 0]), and their range is a median 13% of the largest size.", "series_in_PBEsol": {"hydrostatic_pressure": {"volume_change_%": [-1.5, 0.0, 1.5], "pressure_GPa": [5.57, 0.0, -5.19], "lowest_form": {"mean_distance_from_Zn_to_its_6_nearest_N_Å": [2.272, 2.29, 2.308], "mean_distance_from_an_empty_site_of_Ta_to_its_neighbours_Å": [2.297, 2.316, 2.334]}, "saddle": {"mean_distance_from_Zn_to_its_6_nearest_N_Å": [2.266, 2.284, 2.304], "mean_distance_from_an_empty_site_of_Ta_to_its_neighbours_less_any_that_has_left_its_site_Å": [2.277, 2.294, 2.312]}, "barrier_eV": [3.15, 3.051, 2.95]}, "biaxial_strain_on_(0 0 1)": {"strain_%": [-2.0, -1.0, 0.0, 1.0, 2.0], "stress_GPa": [-17.87, -8.59, 0.0, 7.93, 15.24], "volume_change_per_unit_strain": 1.63, "lowest_form": {"mean_distance_from_Zn_to_its_6_nearest_N_Å": [2.258, 2.274, 2.29, 2.307, 2.325], "mean_distance_from_an_empty_site_of_Ta_to_its_neighbours_Å": [2.281, 2.298, 2.316, 2.333, 2.351]}, "saddle": {"mean_distance_from_Zn_to_its_6_nearest_N_Å": [2.266, 2.274, 2.284, 2.297, 2.312], "mean_distance_from_an_empty_site_of_Ta_to_its_neighbours_less_any_that_has_left_its_site_Å": [2.276, 2.284, 2.294, 2.306, 2.32]}, "barrier_eV": [3.324, 3.206, 3.051, 2.865, 2.655]}, "uniaxial_stress_along_[1 0 0]_unless_another_is_named": {"strain_%": [-1.0, 0.0, 1.0], "stress_GPa": [-6.01, 0.0, 5.63], "volume_change_per_unit_strain": 0.58, "lowest_form": {"direction": ["[0 1 0]", null, "[1 0 0]"], "mean_distance_from_Zn_to_its_6_nearest_N_Å": [2.285, 2.29, 2.295], "mean_distance_from_an_empty_site_of_Ta_to_its_neighbours_Å": [2.309, 2.316, 2.321]}, "saddle": {"direction": ["[1 1 0]", null, "[1 0 0]"], "mean_distance_from_Zn_to_its_6_nearest_N_Å": [2.278, 2.284, 2.288], "mean_distance_from_an_empty_site_of_Ta_to_its_neighbours_less_any_that_has_left_its_site_Å": [2.288, 2.294, 2.298]}, "barrier_eV": [3.042, 3.051, 2.961]}}, "run_times": ["PBEsol relaxation and search for lower states of the perfect supercell, in the DFT code (96 atoms): 102 s on 32 vCPUs (AMD EPYC).", "PBEsol relaxation and search for lower states, in the DFT code (95 atoms): 1,370 s on 32 vCPUs (Intel Xeon).", "PBEsol relaxations and searches for lower states under strain of the perfect supercell, in the DFT code, 5 runs (96 atoms): 244 to 981 s each on 32 vCPUs (AMD EPYC, Intel Xeon).", "PBEsol relaxations and searches for lower states under strain, in the DFT code, 3 runs (95 atoms): 1,559 to 5,418 s each on 32 vCPUs (AMD EPYC, AMD EPYC 9755).", "PBEsol saddle search, in the DFT code (95 atoms): 733 s on 32 vCPUs (AMD EPYC 9755).", "PBEsol saddle search and search for lower states, in the DFT code (95 atoms): 1,695 s on 32 vCPUs (AMD EPYC).", "PBEsol saddle searches and searches for lower states under strain, in the DFT code, 3 runs (95 atoms): 4,582 to 7,328 s each on 32 vCPUs (AMD EPYC).", "r²SCAN relaxation and search for lower states of the perfect supercell, in the DFT code (96 atoms): 177 s on 32 vCPUs (AMD EPYC).", "r²SCAN relaxation and search for lower states, in the DFT code (95 atoms): 4,499 s on 32 vCPUs (Intel Xeon).", "r²SCAN saddle search and search for lower states, in the DFT code (95 atoms): 1,855 s on 32 vCPUs (AMD EPYC).", "RPBE relaxation and search for lower states of the perfect supercell, in the DFT code (96 atoms): 99 s on 32 vCPUs (AMD EPYC).", "RPBE relaxation and search for lower states, in the DFT code (95 atoms): 2,187 s on 32 vCPUs (AMD EPYC).", "RPBE saddle search and search for lower states, in the DFT code (95 atoms): 1,013 s on 32 vCPUs (AMD EPYC)."]}